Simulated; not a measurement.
{"formula": "AlO(OH)", "space_group": "Pmn2_1", "property": "the elastic constants, and the bulk, shear and Young's moduli, in HSE06+D3", "method": {"name": "small strains in HSE06, starting from the crystal as relaxed in HSE06+D3", "program": "dft", "run_in": "HSE06+D3", "as_run": ["The DFT code strained the relaxed crystal in HSE06+D3. Its stresses are corrected for a coarse k-mesh by runs of r²SCAN+rVV10."], "in_general": "The crystal is relaxed in HSE06, with D3 dispersion if its ground state is in HSE06+D3 or has layers, chains or molecules, and strained slightly along each independent direction, in its magnetic order. Each cell's atoms are relaxed on a coarse k-mesh, and r²SCAN's change of stress on a fine one corrects for that, except in magnetic, correlated or nearly gapless insulators. The moduli are Hill's means at 0 K. The DFT code relaxes the crystal and each strained cell's atoms, and gives the stresses. Our own scripts combine them and fit the constants."}, "notes": ["The DFT code strained the relaxed crystal in HSE06+D3. Its stresses are corrected for a coarse k-mesh by runs of r²SCAN+rVV10."], "values": {"bulk_modulus_in_HSE06+D3_in_GPa": 184, "shear_modulus_in_HSE06+D3_in_GPa": 155, "Young's_modulus_in_HSE06+D3_in_GPa": 364}, "structure": {"cell": {"a": 2.811, "b": 4.193, "c": 4.676}, "sites": [["Al", "2a", 0, 0.2249, 0], ["O", "2a", 0, 0.0017, 0.3421], ["O", "2a", 0, 0.4997, 0.6458], ["H", "2a", 0, 0.3044, 0.5175]], "relaxed_in": "HSE06+D3", "starting_structure": "a measured one from the Crystallography Open Database"}, "notes_on_the_results": {"notes": ["Elastic constants in GPa (atoms relaxed under strains of about 1%, x along a and y in the plane of a and b): C₁₁ = 450, C₁₂ = 76.4, C₁₃ = 104, C₂₂ = 367, C₂₃ = 53.9, C₃₃ = 383, C₄₄ = 183, C₅₅ = 139, C₆₆ = 138.", "A polycrystal, by Hill's mean: bulk modulus 184 GPa, shear modulus 155 GPa, Young's modulus 364 GPa, Poisson's ratio 0.17.", "Held at the hybrid's lattice and not its own, and with its atoms relaxed, r²SCAN+rVV10 gives a bulk modulus of 194 GPa and a shear modulus of 160 GPa."]}, "run_times": {"this_calculation": ["r²SCAN+rVV10 relaxation in a fixed cell for the elastic constants (8 atoms, 320 k-points, 5 steps): 11 s on 4 vCPUs (AMD EPYC).", "r²SCAN+rVV10 relaxation in a fixed cell for the elastic constants, 6 runs (8 atoms, 320 k-points): from 6 s (6 steps) to 13 s (5 steps) on 16 vCPUs, summing to 49 s.", "HSE06+D3 relaxation in a fixed cell for the elastic constants, 6 runs (8 atoms, 54 k-points): from 4 s (5 steps) to 10 s (4 steps) on 16 vCPUs, summing to 39 s.", "r²SCAN+rVV10 single point for the elastic constants, 12 runs (8 atoms): from 3 s (54 k-points) to 5 s (320 k-points) on 4 vCPUs (AMD EPYC), summing to 48 s.", "Together these used 27 vCPU-minutes."]}}